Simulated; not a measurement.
{"formula": "BiGaTe", "space_group": "Cm", "property": "point defect", "of": {"defect": "Bi vacancy", "site": ["Bi", "2a", 0, 0, 0]}, "method": {"name": "DD-RSH-CAM supercell at one k-point, with the atoms held where r²SCAN+rVV10 left them after a search in PBEsol, and corrected for its size", "program": "VASP 6.6.1, with our DFT code for the band gap and the permittivities, and pydefect 0.10.1 for the correction"}, "notes": ["Charges from +3 to −1 were calculated, in a supercell of 48 atoms whose images lie 10.8 Å apart. There, at one mean-value k-point, away from Γ, VASP relaxed 15 defect structures with PBEsol, and then, with r²SCAN+rVV10, the best at each charge that the defect held. A relaxation stops, often at its first step in the second functional, once it is predicted to gain under 4 meV more in the first or 8 meV in the second, and that gain is counted. One that runs out of steps may have up to 50 meV left. The size correction (after Kumagai and Oba) uses a static permittivity of 9.5 to 13.8 by axis. Of two sites it is on the one that is lowest at a charge of +1, by 0.39 eV in PBEsol. Its other charges were started only there, and on another site its levels may differ.", "Only the nearest neighbours are listed, so longer bonds may be left out.", "The remaining notes are on the crystal's structure and ground state.", "The ground state's two gaps alone don't show whether spin–orbit coupling has inverted the bands.", "Without spin–orbit coupling, the gap in r²SCAN+rVV10 of a compound of Pb, Bi or Po can be far wider than the real one, as it is in PbTe and Bi₂Te₃.", "With spin–orbit coupling a gap in r²SCAN+rVV10 is usually too narrow, unless the bands are inverted, so it needn't be nearer the real one than the gap without."], "structure": {"cell": {"a": 16.307, "b": 4.151, "c": 6.856, "beta": 115.49}, "sites": [["Bi", "2a", 0, 0, 0], ["Bi", "2a", 0.4931, 0, 0.678], ["Ga", "2a", 0.1836, 0, 0.2512], ["Ga", "2a", 0.674, 0, 0.7872], ["Te", "2a", 0.2502, 0, 0.6809], ["Te", "2a", 0.7798, 0, 0.2101]], "relaxed_in": "r²SCAN+rVV10", "starting_structure": "a calculated one from the Alexandria database"}, "values": {"host_band_gap_eV": 1.6, "stable_charges": [1, 0, -1], "transition_levels": [{"charges": "+1/0", "above_valence_band_eV": 0.23, "below_conduction_band_eV": 1.37}, {"charges": "0/-1", "above_valence_band_eV": 1.01, "below_conduction_band_eV": 0.59}]}, "ground_state": {"method": "r²SCAN+rVV10", "program": "our DFT code", "energy_above_hull_meV_per_atom": 52, "magnetic_order": "none"}, "notes_on_the_results": {"notes": ["VASP then ran DD-RSH-CAM on three of the defect's structures and on the perfect cell, with the atoms held. Those are the states that were stable in r²SCAN or might become so, and the hybrid hasn't tested any other charge. The valence-band top is the perfect cell's highest level, moved by r²SCAN's step from its k-point to the true top, and the gap of 1.6 eV is DD-RSH-CAM's by our DFT code. These values leave out spin–orbit coupling, which narrows the ground state's gap by 0.59 eV. DD-RSH-CAM's share of exact exchange falls from 100% at short range to 10% at long range, which is the inverse of the crystal's electronic permittivity, and is half way between at 0.4 Å.", "As the Fermi level rises through the gap, the defect's charge goes from +1 to 0, then −1. (+1/0) lies 0.23 eV above the valence-band top and 1.37 eV below the conduction-band bottom. (0/−1) lies 1.01 eV above the valence-band top and 0.59 eV below the conduction-band bottom.", "Counting from the valence-band top, the study from r²SCAN+rVV10's energies, in HSE06's gap of 1.5 eV, has (+1/0) at 0.13 eV; (0/−1) at 0.92 eV. That puts (+1/0) 1.37 eV and (0/−1) 0.57 eV below HSE06's conduction-band bottom.", "At a charge of +1, one Bi atom nearby moves 1.6 Å, to lie between two empty sites, and then has 2 Ga at 2.78 Å and 2 Bi at 3.19 Å. At a charge of 0, with one unpaired electron and 75% of the atoms' spin on two Bi, one Bi atom nearby moves 1.6 Å, to lie between two empty sites, and then has 2 Ga at 2.80 Å and 2 Bi at 3.26 to 3.30 Å. At a charge of −1, one Bi atom nearby moves 1.5 Å, to lie between two empty sites, and then has 2 Ga at 2.79 Å and 1 Bi at 3.31 Å."], "on_the_method": {"known_error": "This sort of defect wasn't checked systematically, but donors' levels deeper than 0.1 eV were 0.4 eV from measured ones on average, and anion vacancies' 0.2 eV."}}, "run_times": {"this_property": ["Our DFT code, r²SCAN DFPT permittivity and Born charges with their ground state (6 atoms, 135 k-points, 525-point k-mesh for the density and further k-points of its own for the field's response): 2.4 min on 16 vCPUs (Intel Xeon).", "Our DFT code, RPA@r²SCAN dielectric matrix at one q-point with its ground state (6 atoms, 4 k-points, 874 empty bands, 150 eV screening cutoff): 14 s on 16 vCPUs (AMD EPYC).", "Our DFT code, DD-RSH-CAM single point (6 atoms, 80 k-points): 2.9 min on 16 vCPUs (Intel Xeon).", "Our DFT code, DD-RSH-CAM's screened stand-in single point with band energies (6 atoms, 80 k-points, bands at 5 k-points): 3.7 min on 16 vCPUs (Intel Xeon).", "Our DFT code, r²SCAN single point, 2 runs (6 atoms): 8 s (48 k-points) and 18 s (200 k-points) on 4 vCPUs (AMD EPYC).", "Our DFT code, r²SCAN single point with band energies, 5 runs (6 atoms): from 10 s (48 k-points, bands at 11 k-points) to 24 s (135 k-points, bands at 4 k-points) on 4 vCPUs, summing to 90 s.", "Our DFT code, HSE06 single point with band energies (6 atoms, 80 k-points, bands at 5 k-points): 3.4 min on 16 vCPUs (Intel Xeon).", "Our DFT code, r²SCAN DFPT Γ-point phonons, permittivity and Born charges with their ground state (6 atoms, 135 k-points, 525-point k-mesh for the density and further k-points of its own for the field's response): 2.6 min on 16 vCPUs (Intel Xeon).", "pydefect, finite-size charge corrections, 16 runs: 2 to 3 s each on 4 vCPUs (Intel Xeon), summing to 33 s.", "Its runs, timed or not, include those on the perfect crystal, and the semilocal search for the defect's structures."]}}